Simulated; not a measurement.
{"series": "A vacancy of O (3-fold in the interior), in a stack of monoclinic HfO₂(001) between Ti₃AlC(001) electrodes, by its depth", "what_changes": "its depth", "about": "These values are gathered from the members' own records, and the series may have further members that aren't given here. A pair of members is compared in the methods that have both. The methods disagree on it if two put it in opposite orders, each by more than any stated margin, and it's otherwise too close to tell if one is within that margin. Signs are counted likewise. A percentage is null where the mean size is within the margin. Agreement between methods doesn't show that they're right.", "quantities": [{"quantity": "the formation energy at the electrode's Fermi level, with atoms from their elements, in eV", "methods_and_checks": ["Plane-wave PAW DFT, with waves that fade out about a cutoff of 510 eV and end at 561, a shifted 2×2×1 k-mesh and 0.2 eV of Gaussian smearing, extrapolated to none. The meta-GGA r²SCAN relaxed all the atoms, and so did the screened hybrid HSE06 for a defect that was put over 3.5 Å into the oxide. The other values, with the meta-GGA LAK's and the GGA PBEsol's, are single points on r²SCAN's structures. Each functional's last run had a search for lower electronic states, and a free spin unless a note says otherwise. A hybrid gives the oxide the widest gap of these, and is the least suited to the metal. Against 10 measured barriers for electrons, in stacks with stoichiometric interfaces, HSE06 was 1.34 eV off on average (42% of their size), mostly too low. That failed our check, as it did no better between like cases than predicting no change. Against 8 measured barriers for electrons, in stacks with oxidised interfaces, HSE06 was 0.80 eV off on average (25% of their size), mostly too low. That failed our check, as it did no better between like cases than predicting no change. A defect's shift of the barrier had the measured sign in 9 of 9 cases in HSE06, as a median over sites, though 7 of those medians were under 0.1 eV. No formation energy or size of a shift was checked. The cell is neutral, so any charge on the defect comes from the electrodes, whose Fermi level sets it. Every value is for this cell's 7.5 × 10¹³ defects per cm², with no correction to a lone defect. Inside the oxide that density favours smaller charges, lowers a positive defect's levels and raises a negative one's. No value has vibrations or temperature."], "members": [{"member": "2.0 Å from the electrode's outer plane at interface 1, where O105 had two Hf and one Ti", "note": "In PBEsol the oxide's inner atoms hold a little charge at the Fermi level, in the tails of the electrode's states or in states of their own. With a free spin HSE06 makes a false magnet of this electrode (0.12 μB on its average atom), which its values here include. In HSE06 the spins of far atoms differ from the clean stack's, which adds noise to that energy.", "HSE06": 5.12, "LAK": 5.09, "r²SCAN": 5.4, "PBEsol": 5.26}, {"member": "4.9 Å from the electrode's outer plane at interface 1, in the monoclinic HfO₂, where O132 had three Hf", "note": "Its charge state is 0 in HSE06, LAK and r²SCAN. With a free spin HSE06 makes a false magnet of this electrode (0.12 μB on its average atom), which its values here include.", "HSE06": 6.51, "LAK": 6.69, "r²SCAN": 6.76}, {"member": "7.4 Å from the electrode's outer plane at interface 1, in the monoclinic HfO₂, where O166 had three Hf", "note": "Its charge state is 0 in HSE06, LAK and r²SCAN. With a free spin HSE06 makes a false magnet of this electrode (0.12 μB on its average atom), which its values here include. In LAK the spins of far atoms differ from the clean stack's, which adds noise to that energy.", "HSE06": 6.55, "LAK": 6.75, "r²SCAN": 6.82}, {"member": "8.7 Å from the electrode's outer plane at interface 1, in the monoclinic HfO₂, where O180 had three Hf", "note": "Its charge state is 0 in HSE06, LAK and r²SCAN. With a free spin HSE06 makes a false magnet of this electrode (0.12 μB on its average atom), which its values here include. In HSE06 and LAK the spins of far atoms differ from the clean stack's, which adds noise to that energy.", "HSE06": 6.58, "LAK": 6.78, "r²SCAN": 6.86}, {"member": "7.5 Å from the electrode's outer plane at interface 2, in the monoclinic HfO₂, where O211 had three Hf", "note": "Its charge state is 0 in HSE06, LAK and r²SCAN. With a free spin HSE06 makes a false magnet of this electrode (0.12 μB on its average atom), which its values here include. In LAK the spins of far atoms differ from the clean stack's, which adds noise to that energy.", "HSE06": 6.53, "LAK": 6.77, "r²SCAN": 6.83}, {"member": "4.9 Å from the electrode's outer plane at interface 2, in the monoclinic HfO₂, where O237 had three Hf", "note": "Its charge state is 0 in HSE06 and r²SCAN. With a free spin HSE06 makes a false magnet of this electrode (0.12 μB on its average atom), which its values here include.", "HSE06": 6.49, "LAK": 6.74, "r²SCAN": 6.77}, {"member": "2.0 Å from the electrode's outer plane at interface 2, where O268 had two Hf and one Al", "note": "In PBEsol the oxide's inner atoms hold a little charge at the Fermi level, in the tails of the electrode's states or in states of their own. With a free spin HSE06 makes a false magnet of this electrode (0.12 μB on its average atom), which its values here include. In HSE06 and LAK the spins of far atoms differ from the clean stack's, which adds noise to that energy.", "HSE06": 5.59, "LAK": 5.8, "r²SCAN": 5.88, "PBEsol": 5.6}], "agreement": {"margin": 0.05, "all methods": {"on_each_member's_sign": {"agree": 7, "disagree": 0}, "on_each_pair's_order": {"agree": 12, "disagree": 0, "too_close_to_tell": 9}}, "LAK against HSE06": {"on_each_member's_sign": {"agree": 7, "disagree": 0}, "on_each_pair's_order": {"agree": 12, "disagree": 0, "too_close_to_tell": 9}, "mean_difference": 0.179, "mean_absolute_difference_as_percent_of_the_mean_size": 3.0, "mean_absolute_difference_in_changes_between_members_as_percent_of_their_mean_size": 15.3}, "r²SCAN against HSE06": {"on_each_member's_sign": {"agree": 7, "disagree": 0}, "on_each_pair's_order": {"agree": 13, "disagree": 0, "too_close_to_tell": 8}, "mean_difference": 0.279, "mean_absolute_difference_as_percent_of_the_mean_size": 4.5, "mean_absolute_difference_in_changes_between_members_as_percent_of_their_mean_size": 3.0}, "PBEsol against HSE06": {"on_each_member's_sign": {"agree": 2, "disagree": 0}, "on_each_pair's_order": {"agree": 1, "disagree": 0}, "mean_difference": 0.075, "mean_absolute_difference_as_percent_of_the_mean_size": 1.4, "mean_absolute_difference_in_changes_between_members_as_percent_of_their_mean_size": 27.7}}}, {"quantity": "the shift of the electron barrier at the nearer interface, in eV", "methods_and_checks": ["Plane-wave PAW DFT, with waves that fade out about a cutoff of 510 eV and end at 561, a shifted 2×2×1 k-mesh and 0.2 eV of Gaussian smearing, extrapolated to none. The meta-GGA r²SCAN relaxed all the atoms, and so did the screened hybrid HSE06 for a defect that was put over 3.5 Å into the oxide. The other values, with the meta-GGA LAK's and the GGA PBEsol's, are single points on r²SCAN's structures. Each functional's last run had a search for lower electronic states, and a free spin unless a note says otherwise. A hybrid gives the oxide the widest gap of these, and is the least suited to the metal. Against 10 measured barriers for electrons, in stacks with stoichiometric interfaces, HSE06 was 1.34 eV off on average (42% of their size), mostly too low. That failed our check, as it did no better between like cases than predicting no change. Against 8 measured barriers for electrons, in stacks with oxidised interfaces, HSE06 was 0.80 eV off on average (25% of their size), mostly too low. That failed our check, as it did no better between like cases than predicting no change. A defect's shift of the barrier had the measured sign in 9 of 9 cases in HSE06, as a median over sites, though 7 of those medians were under 0.1 eV. No formation energy or size of a shift was checked. The cell is neutral, so any charge on the defect comes from the electrodes, whose Fermi level sets it. Every value is for this cell's 7.5 × 10¹³ defects per cm², with no correction to a lone defect. Inside the oxide that density favours smaller charges, lowers a positive defect's levels and raises a negative one's. No value has vibrations or temperature."], "members": [{"member": "2.0 Å from the electrode's outer plane at interface 1, where O105 had two Hf and one Ti", "note": "In PBEsol the oxide's inner atoms hold a little charge at the Fermi level, in the tails of the electrode's states or in states of their own. With a free spin HSE06 makes a false magnet of this electrode (0.12 μB on its average atom), which its values here include. In HSE06 the spins of far atoms differ from the clean stack's, which adds noise to that energy.", "HSE06": 0.17, "LAK": 0.18, "r²SCAN": 0.17, "PBEsol": 0.12}, {"member": "2.0 Å from the electrode's outer plane at interface 2, where O268 had two Hf and one Al", "note": "In PBEsol the oxide's inner atoms hold a little charge at the Fermi level, in the tails of the electrode's states or in states of their own. With a free spin HSE06 makes a false magnet of this electrode (0.12 μB on its average atom), which its values here include. In HSE06 and LAK the spins of far atoms differ from the clean stack's, which adds noise to that energy.", "HSE06": 0.1, "LAK": 0.09, "r²SCAN": 0.09, "PBEsol": 0.07}], "agreement": {"margin": 0.02, "all methods": {"on_each_member's_sign": {"agree": 2, "disagree": 0}, "on_each_pair's_order": {"agree": 1, "disagree": 0}}, "LAK against HSE06": {"on_each_member's_sign": {"agree": 2, "disagree": 0}, "on_each_pair's_order": {"agree": 1, "disagree": 0}, "mean_difference": 0.0, "mean_absolute_difference_as_percent_of_the_mean_size": 7.4, "mean_absolute_difference_in_changes_between_members_as_percent_of_their_mean_size": 28.6}, "r²SCAN against HSE06": {"on_each_member's_sign": {"agree": 2, "disagree": 0}, "on_each_pair's_order": {"agree": 1, "disagree": 0}, "mean_difference": -0.005, "mean_absolute_difference_as_percent_of_the_mean_size": 3.7, "mean_absolute_difference_in_changes_between_members_as_percent_of_their_mean_size": 14.3}, "PBEsol against HSE06": {"on_each_member's_sign": {"agree": 2, "disagree": 0}, "on_each_pair's_order": {"agree": 1, "disagree": 0}, "mean_difference": -0.04, "mean_absolute_difference_as_percent_of_the_mean_size": 29.6, "mean_absolute_difference_in_changes_between_members_as_percent_of_their_mean_size": 28.6}}}]}